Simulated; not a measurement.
{"film": "silicon-rich hydrogenated amorphous silicon nitride (SiN:H) with 13% H", "guest": "Ni", "charge": "0", "method": "Plane-wave PAW DFT in our DFT code, at Γ, in fixed periodic cells with one added atom of the guest. Many starts were proposed by a learned potential, and r²SCAN found every structure here, with a cutoff of 330 eV, coarse grids and a held total spin. Energies are single points at those structures, with a free spin and the program's search for lower electronic states, in r²SCAN, r²SCAN+rVV10 and PBEsol at 570 eV, and in HSE06 and DD-PBE0 at 510 eV. (The cutoffs are smooth, and the program's warnings quote their upper ends, 10% higher.) Another method may prefer another site, spin or path than r²SCAN's. DD-PBE0 is PBE0 with 1/ε∞ of exact exchange, here 0.25. A full shell with a wide gap was tested for a magnetic state only in r²SCAN. There is no spin–orbit coupling, and no thermal or zero-point term. A cell's highest filled and lowest empty Kohn–Sham levels are given where they lie at the guest, shifted for its images, which can put them outside the gap.", "cells": "The film is modelled by 5 periodic cells, with no surface, which were chosen from 12 for a low energy and a wide gap. Each was built from chosen groups, with no dangling bond, by Wooten, Winer and Weaire's bond switching on our own rough springs, at a chosen 2.6 g/cm³, so its chemistry is assumed, and a deposited film has more defects. The learned potential PET-MAD-S 1.6 then relaxed each, with or without a brief anneal, and kept whichever of 50 or more local disturbances lowered it, and r²SCAN+rVV10 relaxed it to zero stress. This record uses 2 of them.", "check_against_measurements": "This film and charge haven't been checked. In the method's main check, which it missed, singly charged ions' barriers in SiO₂ and As₂Se₃ were about a quarter too low. Six looser comparisons were from 56% too low to 31% too high, and four disputed or doubtful measurements were missed by factors of 2 to 9.", "known_errors": "Cells' barriers scatter by a median 21% of their mean. A missed chain leaves a barrier too high, and a missed site too low. Searched twice as hard from another seed, 11 barriers under 2.8 eV moved by a mean of 7% (37% at worst). Higher ones are usually too high: 11 moved by a mean of 12% (39% at worst), mostly downwards. The RPA, at r²SCAN's structures, differed from 113 full shells' barriers by a mean of 4%, and VASP's r²SCAN from 14 barriers by 1%. In cells four times as large, 9 barriers at charge +1 moved by a mean of 1.4%, and 3 other saddles weren't found again. Real films have rarer and deeper traps, and other defects, than a few small cells do.", "film_alone": {"atoms_in_a_cell": {"Si": 52, "N": 56, "H": 16}, "density_g_per_cm3": 2.63, "r²SCAN_permittivity_at_Γ_as_a_median_of_three_cells": {"static": 7.06, "optical": 4.07}, "gap_at_Γ_eV": {"r²SCAN": 2.62, "r²SCAN+rVV10": 2.59, "PBEsol": 2.21, "HSE06": 3.29, "DD-PBE0": 4.03}, "flaws_summed_over_these_cells": {"Si with 3 bonds": 2}}, "definitions": "A cell's barrier is the highest top on the lowest chain of hops found that takes the guest from its lowest site to a site at least 10 Å away, and counts from the lowest site. The search, in r²SCAN, pulled the guest from the low sites in many directions, ran elastic bands between some of them, converged the saddles that mattered, and relaxed to both sides of each. The other methods were run only at the first site and r²SCAN's one or two highest tops, so they can miss their own highest. It's that atom's own barrier, with no field and no other defect. The charge is the whole cell's, and the barrier has no correction for its images. The film's strain energy is that of its atoms as they stand, with the guest taken away, over the untouched film. Its lasting change compares the last site with the first, each emptied and relaxed. Two of the film's atoms count as bonded up to 0.33 Å over their covalent radii's sum, unless both are Si, Ge, B or P and they share two or more N, O or C neighbours. A bond is listed as broken or made only if their distance also changes by over 0.5 Å, and a metal's contacts with metals, Si or Ge aren't listed.", "this_charge's_mean_energy_over_the_stablest_at_mid-gap_eV": {"r²SCAN": 0.0, "HSE06": 0.0}, "mean_barrier_eV": {"r²SCAN": 2.14, "r²SCAN+rVV10": 2.14, "PBEsol": 2.18, "HSE06": 1.9, "DD-PBE0": 1.91}, "methods_spread_percent_of_r²SCAN's": 13, "methods_agree_on_the_cells'_order": true, "rates": {"about": "log₁₀ of the rate a second of such a move, from each method's mean barrier, with an assumed prefactor of 10¹³ a second, no field, and the film and the charge unchanged. An error of 0.2 eV is 1.5 powers of ten at 400 °C.", "100 °C": {"r²SCAN": -15.9, "r²SCAN+rVV10": -15.9, "PBEsol": -16.4, "HSE06": -12.7, "DD-PBE0": -12.8, "r²SCAN's_slowest_and_fastest_cells": [-19.2, -12.5]}, "400 °C": {"r²SCAN": -3.0, "r²SCAN+rVV10": -3.0, "PBEsol": -3.3, "HSE06": -1.2, "DD-PBE0": -1.3, "r²SCAN's_slowest_and_fastest_cells": [-4.9, -1.1]}}, "by_cell": {"cell 1": {"search": "7 paths that a learned potential proposed, 206 pulls (18 of them drawing together atoms of the film that had lost a bond) and 18 bands met 83 sites and 29 converged saddles, in 7,805 force calls, of which the last 3,726 gained little or nothing.", "barrier_eV": {"r²SCAN": 1.89, "r²SCAN+rVV10": 1.89, "PBEsol": 1.81, "HSE06": 1.78, "DD-PBE0": 1.8}, "r²SCAN": {"lowest_site": {"film's_bonds_changed": "none", "neighbours_Å": "Si 2.09, N 2.18, Si 2.26", "cell's_moment_μB": 0, "highest_filled_level": {"over_the_film's_valence_edge_eV": 0.4, "share_on_the_guest": 0.88}, "film's_strain_energy_eV": 1.06, "atoms_within_3.6_Å_of_the_guest_xyz": "Si 0.40 0.85 1.87; N -0.64 1.85 -0.96; Si 0.59 -1.87 1.13; H 0.05 -2.77 0.06; Si 0.72 2.79 -0.28; N -2.85 0.55 0.18; N -1.08 0.36 2.77; N 0.44 2.60 1.42; Si -2.23 2.13 -0.18; Si -2.53 -0.14 1.83; N 2.17 2.19 -1.16; N -2.45 -1.82 1.42; N 1.89 0.73 2.80; N 2.29 -2.22 1.32; Si -0.72 2.26 -2.68"}, "highest_top": {"distance_from_the_lowest_site_Å": 4.1, "film's_bonds_changed_since_then": "none", "neighbours_Å": "H 1.45, Si 2.13", "cell's_moment_μB": 0, "highest_filled_level": {"over_the_film's_valence_edge_eV": 1.02, "share_on_the_guest": 0.84}, "film's_strain_energy_eV": 1.63, "atoms_within_3.6_Å_of_the_guest_xyz": "H 1.38 0.32 0.31; Si 0.75 1.91 -0.57; H 1.21 -0.79 -1.71; N -2.20 0.79 1.08; N 0.66 -1.60 -2.00; N -0.63 2.81 -0.03; Si -2.12 1.95 -0.28; N -2.05 -2.01 -0.39; Si -2.77 -0.84 0.72; N -2.03 1.49 -1.99; N 0.64 2.23 -2.31; Si 0.74 -3.09 -1.08; N 0.08 -3.50 0.52; N 2.26 2.77 -0.11"}, "hops": [{"top_eV": 1.89, "neighbours_at_the_top_Å": "H 1.45, Si 2.13", "next_site_eV": 0.96, "neighbours_there_Å": "H 1.45, N 1.91, Si 2.10", "guest_moves_Å": 4.8, "film's_largest_move_Å": 2.1, "lesser_sites_passed": 5}, {"top_eV": 1.83, "neighbours_at_the_top_Å": "H 1.51, H 1.72, H 1.84", "next_site_eV": 1.03, "neighbours_there_Å": "H 1.47, H 1.61, Si 2.23, N 2.46", "guest_moves_Å": 1.8, "film's_largest_move_Å": 1.9}, {"top_eV": 1.79, "neighbours_at_the_top_Å": "H 1.43, Si 2.12", "next_site_eV": 0.94, "neighbours_there_Å": "H 1.50, N 1.91, Si 2.12", "guest_moves_Å": 2.0, "film's_largest_move_Å": 1.2}, {"top_eV": 1.7, "neighbours_at_the_top_Å": "H 1.52, N 2.17, Si 2.26, N 2.28", "next_site_eV": 0.73, "neighbours_there_Å": "H 1.50, H 1.51", "guest_moves_Å": 1.8, "film's_largest_move_Å": 2.9, "lesser_sites_passed": 3}, {"top_eV": 1.74, "neighbours_at_the_top_Å": "H 1.42, N 2.54", "next_site_eV": 0.54, "neighbours_there_Å": "H 1.45, N 2.08, N 2.09, Si 2.13", "guest_moves_Å": 2.3, "film's_largest_move_Å": 1.3}, {"top_eV": 1.55, "neighbours_at_the_top_Å": "H 1.53, H 1.59", "next_site_eV": 0.58, "neighbours_there_Å": "H 1.55, N 1.86, Si 2.19", "guest_moves_Å": 3.9, "film's_largest_move_Å": 2.0, "lesser_sites_passed": 3}], "film's_bonds_changed_at_the_end": "none", "lasting_change_in_the_film_eV": 0.0}}, "cell 2": {"search": "171 pulls and 2 bands met 92 sites and 8 converged saddles, in 5,154 force calls, of which the last 3,737 gained little or nothing.", "barrier_eV": {"r²SCAN": 2.39, "r²SCAN+rVV10": 2.39, "PBEsol": 2.55, "HSE06": 2.02, "DD-PBE0": 2.03}, "r²SCAN": {"lowest_site": {"film's_bonds_changed": {"broken": {"Si–Si": 1, "Si–N": 1, "Si–H": 1}, "made": {"Si–Si": 1, "N–H": 1}}, "neighbours_Å": "H 1.62, N 2.07, Si 2.21, Si 2.22, Si 2.29, Si 2.38", "cell's_moment_μB": 0, "highest_filled_level": {"over_the_film's_valence_edge_eV": 0.25, "share_on_the_guest": 0.32}, "film's_strain_energy_eV": 1.35, "atoms_within_3.6_Å_of_the_guest_xyz": "H -1.14 0.26 -1.11; N 1.41 1.19 -0.95; Si -0.87 -1.25 1.61; Si 1.66 -1.18 0.87; Si -1.99 -0.96 -0.48; Si -0.48 1.61 1.55; Si 0.39 -1.97 -1.27; H 0.99 2.12 -0.99; Si 2.16 1.17 0.73; H -1.21 2.56 0.65; N 0.54 -2.31 1.68; Si 1.34 0.53 -2.64; N -1.37 -2.36 -1.33; N 1.18 2.22 1.73; N 0.82 -1.13 -2.74"}, "highest_top": {"distance_from_the_lowest_site_Å": 5.8, "film's_bonds_changed_since_then": "none", "neighbours_Å": "N 1.99, Si 2.06, Si 2.09", "cell's_moment_μB": 0, "highest_filled_level": {"over_the_film's_valence_edge_eV": 0.85, "share_on_the_guest": 0.7}, "film's_strain_energy_eV": 0.29, "atoms_within_3.6_Å_of_the_guest_xyz": "N 0.17 -1.63 -1.12; Si -1.54 -1.20 -0.66; Si -1.59 1.07 0.83; H 1.18 2.23 -0.79; N -0.15 0.73 -2.57; Si 0.50 -0.85 -2.63; N -0.99 2.67 0.29; H 0.67 -1.92 2.18; N -1.44 0.62 2.54; H 1.40 0.70 2.80; N -2.33 -0.84 -2.13; Si -1.87 0.68 -2.74; Si -0.16 -3.03 1.66; Si 0.45 -3.32 -1.13; N 1.99 2.84 -0.80; Si -2.25 -2.65 0.91"}, "hops": [{"top_eV": 0.89, "top_is": "the highest point of a pull or a band, as no saddle converged", "neighbours_at_the_top_Å": "H 1.60, H 1.61, Si 2.03, Si 2.08, Si 2.13", "next_site_eV": 0.32, "neighbours_there_Å": "H 1.61, H 1.64, Si 2.18, N 2.21, Si 2.33", "guest_moves_Å": 2.6, "film's_largest_move_Å": 0.9, "lesser_sites_passed": 2}, {"top_eV": 1.89, "neighbours_at_the_top_Å": "H 1.45, Si 2.11, N 2.40, N 2.48, Si 2.61, Si 2.94", "next_site_eV": 1.05, "neighbours_there_Å": "H 1.50, N 1.91", "guest_moves_Å": 3.2, "film's_largest_move_Å": 0.5, "lesser_sites_passed": 2}, {"top_eV": 2.39, "neighbours_at_the_top_Å": "N 1.99, Si 2.06, Si 2.09", "next_site_eV": 1.34, "neighbours_there_Å": "N 1.83, N 1.88, Si 2.25", "guest_moves_Å": 4.2, "film's_largest_move_Å": 1.5, "lesser_sites_passed": 1}, {"top_eV": 1.6, "neighbours_at_the_top_Å": "N 1.87, N 1.96, Si 2.24, Si 2.31, Si 2.71", "next_site_eV": 0.07, "neighbours_there_Å": "N 1.87, Si 2.00, Si 2.27", "guest_moves_Å": 2.4, "film's_largest_move_Å": 1.1, "lesser_sites_passed": 1}, {"top_eV": 1.17, "neighbours_at_the_top_Å": "H 1.78, Si 2.06, Si 2.16, N 2.27, N 2.38, Si 2.90", "next_site_eV": 1.1, "neighbours_there_Å": "H 1.63, N 2.05, Si 2.06, Si 2.18, N 2.33", "guest_moves_Å": 1.9, "film's_largest_move_Å": 0.7}], "film's_bonds_changed_at_the_end": "none", "lasting_change_in_the_film_eV": 0.0}}}, "run_times": ["further relaxations at one charge, in r²SCAN at the searches' cutoff, in our DFT code, 2 runs (125 atoms): 98 to 102 s each on one H100.", "a stretch of the search for hops, in r²SCAN at the searches' cutoff, in our DFT code, 3 runs (125 atoms): 382 to 569 s each on one H100.", "searches for saddles and their ends with a learned potential, and not DFT, 2 runs (125 atoms): 422 to 536 s each on one shared H100.", "saddles from proposed paths, in r²SCAN at the searches' cutoff, in our DFT code (125 atoms): 142 s on one H100.", "bands that could complete a lower chain, in r²SCAN at the searches' cutoff, in our DFT code (125 atoms): 48 s on one H100.", "single points in r²SCAN, with the search for lower states, in our DFT code, 7 runs (124 to 125 atoms): 110 to 689 s each on 8 vCPUs (AMD EPYC 9755).", "single points in r²SCAN, then r²SCAN+rVV10, then PBEsol, with the search for lower states, in our DFT code, 5 runs (125 atoms): 197 to 292 s each on 8 vCPUs (AMD EPYC 9755).", "single points in HSE06, then DD-PBE0, with the search for lower states, in our DFT code, 5 runs (125 atoms): 31 to 34 s each on one H100.", "relaxations of the film with the guest taken out, in r²SCAN at the searches' cutoff, in our DFT code, 2 runs (124 atoms): 124 to 239 s each on 4 vCPUs (AMD EPYC 9755)."]}